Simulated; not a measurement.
{"material": "amorphous SiO₂/largely crystalline HfO₂ with an oxide layer of 75% Ga and 25% Nd", "family": "dipole layers between amorphous silica and largely crystalline hafnia", "design": {"dopant": "Ga", "codopant": "Nd", "share": 25}, "added_cations_1e14_per_cm2": {"Ga": 5.44, "Nd": 1.81}, "method": "Learned potentials made this structure. NEP89 quenched the two films, and PET-MAD relaxed them, and then, with every mass set to 25 u, melted the middle of the stack at 5000 K, held it at 3200 K for 4.5 ps, cooled it to 1400 K in 9 ps and then to 100 K, and relaxed it. r²SCAN in our DFT code at 500 eV (PAW, Γ point, dipole correction) then relaxed it for up to 12 steps, towards 0.12 eV/Å. Atoms tagged 0 stayed where the potentials put them, and those tagged 2 moved as one body. The undoped stacks' and crystalline oxides' values were calculated beforehand in our DFT code, with the same PAW files. A threshold shift is the vacuum step of a blank, which is the same stack with a layer of HfO₂, less this stack's. The learned potential is poor for open 4f shells, so it melted La in place of Nd, and only the DFT relaxation tells the two apart. There Nd is trivalent, with its 4f electrons held in the core, so their levels are left out of the gap.", "check_against_measurements": "This method missed its check: for six elements, differences between mean shifts were 0.32 V off, where 0.25 was allowed and predicting no change gives 0.44. That supports a large change's direction, and not its size. The other quantities are unchecked. No measured shift was compared for Ga. No measured shift was compared for Nd.", "limits": "There is no silicon channel, gate metal or fixed charge, and the layer was put at the interface by hand. The potentials have no explicit long-range electrostatics. PET-MAD's energies favour large dipoles more than r²SCAN's do, so it probably exaggerates differences between layers. The slab's free faces can set its gap. The melt's height is fixed by an assumed volume for each oxide, which the added thickness mostly repeats.", "note": "This is one small glass. Its step scatters from glass to glass by 0.6 to 1.2 V, depending on the layer, so only the mean of many is a prediction. A state's shares are as our DFT code divides it among the atoms, and another division would give other shares.", "caution": "Some of these results are doubtful; see the notes after them.", "zero_of_the_shifts": "The blank only adds HfO₂ to HfO₂, which should shift nothing, yet its vacuum step lies 0.26 ± 0.05 V from that of the stack with no layer, for an unknown cause. So the zero of these shifts is unsure by about that much, and those from the blank were mostly more negative than the measured ones. This layer's mean shift is negative from the blank and positive from the stack with no layer, so the calculation doesn't show which way it moves a threshold.", "threshold_shift_of_all_cells_V": {"mean": -0.177, "standard_error": 0.075, "cells": 128, "mean_from_the_stack_with_no_layer": 0.088}, "r2SCAN": {"vacuum_step_hafnia_less_silica_eV": -0.476, "slab_gap_eV": 3.512, "highest_filled_state_shares": {"Si": 0.0, "O": 0.94, "Hf": 0.06, "Nd": 0.0, "Ga": 0.0}, "lowest_empty_state_shares": {"Si": 0.01, "O": 0.43, "Hf": 0.55, "Nd": 0.0, "Ga": 0.01}, "threshold_shift_V": -0.685, "largest_force_left_eV_per_angstrom": 0.109, "dopants": {"Ga": {"effective_coordination_number": 3.96, "oxygen_bond_angstrom": 1.866, "share_of_its_oxygens_on_Si": 0.32, "share_of_its_oxygens_on_Hf": 0.53}, "Nd": {"effective_coordination_number": 5.71, "oxygen_bond_angstrom": 2.405, "share_of_its_oxygens_on_Si": 0.2, "share_of_its_oxygens_on_Hf": 0.6}}, "Si_O_Si_bridges": 44, "oxygens_on_one_Si": 8, "O_O_bonds": 0}, "structure_from_the_learned_potentials": {"cell_angstrom": [10.5, 10.5, 29.0], "elements": "Si Si O O Si O Si O Si Si O O O O O O Si O O Si O O Si O O O O O Si O O O O Si O O Si Si O O Si O Si Si O O Si Si O O O O O O Si O O O O O O O Si O O Si O Si Si O O Si O O O O O O Hf O Hf O O O Hf O O O O O O O Hf O O Hf O O O Hf O Hf Hf Hf Hf O Hf O Hf Hf O Hf O O O O O Hf O O Hf Hf O O Hf Hf O O O O O O O O O Hf Hf O O O Hf O Hf Hf O Nd Ga O O Ga O Ga O O O Nd O O Ga O O Ga Ga O", "tags": "01010000111000011101111001001111111001100001110001010110001110011110111022211112211121111122122211112122122121122121211221212111121112221121111211111111111111111111", "positions_angstrom": [[4.026, 0.804, 6.1], [9.326, 7.372, 15.606], [7.85, 9.579, 5.254], [7.789, 6.15, 10.08], [6.425, 9.243, 6.012], [7.815, 1.216, 8.468], [9.622, 6.257, 5.929], [5.628, 2.714, 8.747], [4.689, 7.964, 11.004], [2.604, 2.618, 10.632], [1.171, 5.72, 11.585], [0.784, 2.546, 5.409], [5.471, 4.987, 5.46], [0.204, 5.222, 5.229], [9.85, 6.064, 7.548], [5.634, 7.734, 9.643], [7.067, 2.195, 9.511], [1.742, 9.997, 9.543], [6.724, 6.075, 7.521], [6.447, 6.4, 9.132], [10.433, 4.364, 9.636], [3.489, 3.86, 10.123], [0.321, 4.394, 11.212], [9.876, 7.841, 5.582], [8.093, 5.905, 5.42], [4.456, 9.546, 11.395], [2.8, 4.302, 5.348], [1.184, 4.244, 7.422], [7.903, 4.772, 10.958], [7.443, 1.296, 10.949], [1.419, 6.423, 9.084], [2.111, 1.981, 9.231], [8.569, 0.563, 14.53], [4.66, 4.009, 9.038], [5.506, 5.202, 9.675], [3.598, 0.368, 7.634], [8.024, 10.09, 8.378], [1.66, 6.937, 10.61], [4.202, 0.492, 13.67], [4.524, 2.376, 5.944], [1.084, 0.961, 5.712], [5.212, 10.276, 5.628], [9.383, 9.387, 5.824], [8.404, 10.413, 11.142], [9.298, 4.471, 11.818], [1.98, 10.227, 12.19], [1.238, 4.073, 5.81], [2.177, 0.593, 8.422], [4.113, 4.438, 7.601], [3.566, 1.574, 11.387], [6.049, 7.687, 5.613], [3.208, 7.328, 10.741], [2.629, 0.649, 5.232], [8.136, 9.483, 9.85], [8.072, 9.588, 14.085], [6.734, 9.429, 7.614], [9.28, 9.691, 7.429], [1.032, 0.646, 7.3], [7.798, 3.571, 9.866], [1.298, 3.115, 11.506], [5.375, 7.201, 12.236], [10.432, 10.447, 5.131], [4.257, 4.004, 6.044], [7.898, 9.665, 12.46], [6.702, 9.107, 14.795], [0.974, 9.792, 10.977], [10.046, 0.118, 11.176], [0.467, 5.274, 8.442], [3.585, 0.17, 12.23], [9.283, 8.532, 14.472], [6.617, 4.91, 17.554], [6.55, 6.152, 5.927], [5.498, 9.798, 23.057], [7.963, 8.379, 21.715], [2.948, 9.922, 23.17], [1.387, 2.999, 19.412], [9.432, 9.92, 19.148], [0.211, 1.181, 21.135], [2.53, 3.102, 17.456], [10.471, 9.95, 23.213], [9.799, 1.375, 22.86], [5.713, 5.81, 14.674], [0.217, 8.312, 21.155], [6.829, 4.574, 12.167], [9.566, 4.713, 22.728], [4.716, 7.676, 16.677], [1.903, 8.155, 17.5], [9.203, 4.887, 17.616], [2.677, 2.83, 15.189], [0.255, 4.741, 21.101], [3.059, 6.579, 23.098], [7.988, 4.527, 21.544], [5.29, 1.35, 18.843], [0.563, 3.038, 23.007], [8.432, 6.405, 23.188], [6.719, 9.983, 21.487], [4.033, 1.366, 16.985], [3.97, 2.961, 19.081], [5.39, 4.922, 21.081], [3.0, 6.47, 16.995], [5.527, 1.323, 21.252], [5.242, 8.094, 18.857], [4.202, 8.262, 22.609], [1.892, 3.034, 21.481], [7.941, 10.158, 17.861], [2.715, 8.288, 21.194], [1.604, 9.985, 21.564], [9.262, 1.213, 17.339], [4.254, 1.075, 22.861], [0.051, 1.273, 19.02], [1.299, 6.555, 19.522], [9.625, 8.054, 22.765], [0.372, 6.465, 23.069], [5.386, 8.38, 20.898], [2.793, 4.827, 21.254], [9.374, 6.696, 19.397], [5.78, 1.766, 23.869], [5.165, 4.647, 19.053], [0.494, 3.271, 16.689], [8.65, 2.985, 23.569], [6.928, 6.354, 21.671], [0.203, 4.761, 19.018], [8.038, 0.895, 22.139], [9.366, 2.943, 19.274], [4.322, 4.962, 22.763], [7.978, 6.514, 18.027], [5.614, 2.825, 14.864], [4.332, 9.902, 18.653], [6.972, 8.367, 17.806], [3.479, 3.039, 22.932], [1.444, 9.97, 19.399], [4.109, 6.44, 18.862], [4.205, 4.473, 16.949], [5.551, 6.791, 23.045], [2.732, 1.17, 21.34], [1.686, 6.489, 21.5], [8.009, 3.01, 17.786], [6.772, 10.384, 19.494], [6.011, 4.318, 23.549], [2.173, 10.294, 15.556], [2.658, 10.097, 17.404], [6.529, 3.013, 19.203], [0.29, 8.21, 18.934], [6.84, 2.832, 22.63], [7.806, 6.797, 15.898], [0.428, 1.268, 15.277], [4.19, 1.644, 15.089], [10.228, 6.104, 15.263], [3.903, 4.401, 12.849], [6.086, 7.512, 15.435], [9.584, 8.073, 17.11], [2.956, 4.449, 14.331], [6.749, 1.273, 17.397], [2.611, 5.968, 15.152], [6.644, 6.492, 19.569], [7.803, 2.682, 13.67], [1.853, 4.993, 17.789], [1.498, 1.225, 17.593], [9.864, 4.338, 15.651], [7.952, 3.642, 15.766], [0.707, 8.196, 11.014], [5.328, 5.502, 12.834], [5.848, 4.367, 15.882], [9.986, 3.157, 14.178]]}, "structure_after_r2SCAN": {"cell_angstrom": [10.5, 10.5, 29.0], "elements": "Si Si O O Si O Si O Si Si O O O O O O Si O O Si O O Si O O O O O Si O O O O Si O O Si Si O O Si O Si Si O O Si Si O O O O O O Si O O O O O O O Si O O Si O Si Si O O Si O O O O O O Hf O Hf O O O Hf O O O O O O O Hf O O Hf O O O Hf O Hf Hf Hf Hf O Hf O Hf Hf O Hf O O O O O Hf O O Hf Hf O O Hf Hf O O O O O O O O O Hf Hf O O O Hf O Hf Hf O Nd Ga O O Ga O Ga O O O Nd O O Ga O O Ga Ga O", "tags": "01010000111000011101111001001111111001100001110001010110001110011110111022211112211121111122122211112122122121122121211221212111121112221121111211111111111111111111", "positions_angstrom": [[4.026, 0.804, 6.1], [9.393, 7.277, 15.404], [7.85, 9.579, 5.254], [7.795, 6.143, 10.072], [6.425, 9.243, 6.012], [7.815, 1.216, 8.468], [9.622, 6.257, 5.929], [5.628, 2.714, 8.747], [4.707, 7.941, 10.957], [2.61, 2.613, 10.618], [1.187, 5.703, 11.58], [0.784, 2.546, 5.409], [5.471, 4.987, 5.46], [0.204, 5.222, 5.229], [9.85, 6.064, 7.548], [5.636, 7.725, 9.591], [7.078, 2.205, 9.501], [1.752, 9.975, 9.518], [6.724, 6.075, 7.521], [6.455, 6.388, 9.125], [10.453, 4.354, 9.634], [3.467, 3.86, 10.087], [0.336, 4.379, 11.213], [9.876, 7.841, 5.582], [8.093, 5.905, 5.42], [4.475, 9.528, 11.293], [2.8, 4.302, 5.348], [1.184, 4.244, 7.422], [7.927, 4.752, 10.926], [7.492, 1.314, 10.947], [1.42, 6.419, 9.08], [2.087, 1.974, 9.229], [8.668, 0.524, 14.413], [4.66, 4.008, 9.036], [5.51, 5.196, 9.678], [3.598, 0.368, 7.634], [8.024, 10.09, 8.378], [1.677, 6.919, 10.607], [4.303, 0.421, 13.564], [4.524, 2.376, 5.944], [1.084, 0.961, 5.712], [5.212, 10.276, 5.628], [9.383, 9.387, 5.824], [8.429, 10.407, 11.115], [9.307, 4.467, 11.794], [2.016, 10.216, 12.144], [1.238, 4.073, 5.81], [2.177, 0.593, 8.422], [4.113, 4.438, 7.601], [3.591, 1.56, 11.335], [6.049, 7.687, 5.613], [3.226, 7.298, 10.725], [2.629, 0.649, 5.232], [8.145, 9.474, 9.836], [8.141, 9.553, 14.0], [6.734, 9.429, 7.614], [9.28, 9.691, 7.429], [1.032, 0.646, 7.3], [7.831, 3.577, 9.803], [1.312, 3.099, 11.502], [5.42, 7.179, 12.174], [10.432, 10.447, 5.131], [4.257, 4.004, 6.044], [7.88, 9.632, 12.394], [6.803, 9.106, 14.787], [0.996, 9.769, 10.955], [10.069, 0.1, 11.156], [0.467, 5.274, 8.442], [3.622, 0.138, 12.151], [9.342, 8.472, 14.305], [6.678, 4.861, 17.385], [6.55, 6.152, 5.927], [5.572, 9.733, 22.863], [8.038, 8.314, 21.52], [3.022, 9.857, 22.976], [1.451, 2.93, 19.218], [9.5, 9.841, 18.904], [0.277, 1.118, 20.939], [2.59, 3.039, 17.283], [10.545, 9.884, 23.019], [9.874, 1.31, 22.666], [5.74, 5.772, 14.553], [0.287, 8.239, 20.96], [6.848, 4.491, 12.113], [9.64, 4.648, 22.533], [4.759, 7.635, 16.506], [1.964, 8.095, 17.305], [9.277, 4.826, 17.413], [2.722, 2.754, 15.025], [0.331, 4.679, 20.908], [3.133, 6.514, 22.904], [8.062, 4.462, 21.349], [5.356, 1.281, 18.667], [0.637, 2.973, 22.813], [8.506, 6.34, 22.994], [6.793, 9.918, 21.293], [4.098, 1.316, 16.818], [4.032, 2.894, 18.915], [5.474, 4.849, 20.889], [3.055, 6.417, 16.825], [5.601, 1.258, 21.057], [5.317, 8.025, 18.671], [4.277, 8.196, 22.414], [1.966, 2.969, 21.287], [7.989, 10.094, 17.649], [2.789, 8.223, 21.0], [1.678, 9.92, 21.37], [9.326, 1.158, 17.14], [4.328, 1.01, 22.667], [0.112, 1.2, 18.828], [1.392, 6.496, 19.323], [9.699, 7.989, 22.571], [0.446, 6.4, 22.875], [5.451, 8.332, 20.704], [2.867, 4.762, 21.059], [9.456, 6.609, 19.219], [5.854, 1.7, 23.675], [5.222, 4.572, 18.873], [0.552, 3.214, 16.509], [8.724, 2.92, 23.375], [7.003, 6.288, 21.476], [0.269, 4.698, 18.826], [8.112, 0.83, 21.945], [9.431, 2.879, 19.074], [4.396, 4.897, 22.568], [8.06, 6.446, 17.845], [5.686, 2.772, 14.694], [4.41, 9.836, 18.454], [7.047, 8.294, 17.608], [3.553, 2.974, 22.738], [1.508, 9.903, 19.207], [4.187, 6.371, 18.673], [4.268, 4.395, 16.765], [5.625, 6.726, 22.851], [2.807, 1.105, 21.146], [1.76, 6.424, 21.306], [8.066, 2.935, 17.605], [6.855, 10.322, 19.294], [6.085, 4.253, 23.355], [2.217, 10.252, 15.371], [2.725, 10.034, 17.198], [6.591, 2.948, 19.013], [0.368, 8.134, 18.744], [6.914, 2.767, 22.435], [7.871, 6.711, 15.701], [0.445, 1.253, 15.194], [4.257, 1.6, 14.944], [10.272, 6.014, 15.002], [3.93, 4.364, 12.714], [6.156, 7.466, 15.303], [9.671, 7.929, 16.92], [2.994, 4.388, 14.2], [6.804, 1.21, 17.203], [2.644, 5.916, 14.992], [6.724, 6.451, 19.388], [7.845, 2.598, 13.553], [1.919, 4.926, 17.604], [1.555, 1.158, 17.404], [9.914, 4.273, 15.469], [7.994, 3.592, 15.596], [0.726, 8.179, 11.008], [5.356, 5.459, 12.732], [5.922, 4.311, 15.718], [10.023, 3.067, 14.021]]}, "notes_on_the_results": {"known_limit": "Where our DFT code holds a lanthanide's 4f shell in the core, it uses pslibrary's PAW files with an added f projector. That projector was set by agreement with VASP, so a repeat in VASP isn't wholly independent. "}, "run_times": ["melt and quench of 2 cells with the learned potential PET-MAD, 64 runs (164 atoms): 2,640 to 5,559 s each on 4 vCPUs (AMD EPYC, Intel Xeon).", "r²SCAN relaxation in our DFT code, 128 runs (164 atoms): 117 to 1,167 s each on 16 vCPUs (AMD EPYC, Intel Xeon).", "HSE06 single point in our DFT code, 4 runs (164 atoms): 481 to 775 s each on 16 vCPUs (AMD EPYC, Intel Xeon)."]}